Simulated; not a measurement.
{"formula": "K2EuSiSe5", "space_group": "P2_1/c", "property": "relaxed structure and ground state", "method": {"name": "revPBE+D3", "program": "dft", "in_general": "The crystal is relaxed with density functional theory in a plane-wave PAW code, using revPBE+D3, with spin. That is revPBE, a GGA functional, with the D3(BJ) correction for dispersion forces. DFT starts from a learned potential's guess (PET-MAD or PET-OMat) where that lies near the starting structure, and from the starting structure too where the guess goes far. A few collinear magnetic orders are tried wherever a moment survives, and the relaxation keeps the starting symmetry unless such an order lowers it. All this is at 0 K, for perfectly ordered crystals, without zero-point energy, spin–orbit coupling or a Hubbard U."}, "notes": ["Eu's 4f electrons are in the valence. Functionals often place such levels poorly, and we haven't tested revPBE+D3 on them."], "values": {"volume_Å3_per_atom": 27.18, "density_g_per_cm3": 4.43, "formation_energy_eV_per_atom": -1.135, "band_gap_eV": 0.34, "least_direct_gap_eV": 0.35, "magnetic_order": "antiferromagnetic", "net_spin_moment_μB_per_formula_unit": 0.0, "largest_atomic_spin_moment_μB": 6.76}, "structure": {"cell": {"a": 11.585, "b": 9.672, "c": 8.733, "beta": 91.15}, "sites": [["K", "4e", 0.053, 0.1997, 0.0357], ["K", "4e", 0.1948, 0.5574, 0.8612], ["Eu", "4e", 0.4853, 0.2304, 0.0968], ["Si", "4e", 0.2536, 0.0166, 0.7928], ["Se", "4e", 0.0745, 0.5188, 0.1914], ["Se", "4e", 0.2499, 0.6359, 0.4967], ["Se", "4e", 0.2877, 0.2414, 0.8524], ["Se", "4e", 0.4021, 0.5411, 0.1336], ["Se", "4e", 0.4207, 0.5615, 0.6716]], "relaxed_in": "revPBE+D3", "starting_structure": "a measured one from the Crystallography Open Database", "before_relaxation": {"space_group": "P2_1/c", "cell": {"a": 11.669, "b": 9.844, "c": 8.917, "beta": 91.58}, "sites": [["K", "4e", 0.0602, 0.1973, 0.0443], ["K", "4e", 0.1959, 0.5581, 0.8718], ["Eu", "4e", 0.4838, 0.2337, 0.1029], ["Si", "4e", 0.2526, 0.0218, 0.7879], ["Se", "4e", 0.0742, 0.5159, 0.1947], ["Se", "4e", 0.2427, 0.622, 0.4944], ["Se", "4e", 0.2855, 0.2404, 0.8495], ["Se", "4e", 0.3977, 0.5405, 0.139], ["Se", "4e", 0.4063, 0.5638, 0.6556]]}}, "measured": ["Measured at 171 K: a = 11.669 Å, b = 9.844 Å, c = 8.917 Å and β = 91.58° (Evenson and Dorhout, Inorganic Chemistry, 2001; COD 4319632). The relaxed volume is 4.5% smaller. In the measured cell, the relaxed fractional coordinates put every atom within 0.22 Å of its measured place. One Se atom's nearest Se in the measured crystal lies at 2.43 Å, and in the relaxed one those two lie 2.58 Å apart. Either the calculation or the measurement may be at fault, since published coordinates are often much less sure than the cell."], "notes_on_the_results": {"notes": ["Relaxed K₂EuSiSe₅: space group P2_1/c, 36 atoms in the primitive cell, 27.18 Å³ per atom, 4.43 g/cm³", "Neighbours: K1 has 8 Se at 3.21 to 3.99 Å, 1 Si at 3.64 Å and 1 K at 3.83 Å. K2 has 7 Se at 3.13 to 3.35 Å. Eu has 9 Se at 3.00 to 3.32 Å. Si has 4 Se (2 at 2.27, 1 at 2.30 and 1 at 2.31 Å) [SiSe₄ tetrahedron, angles 100 to 116°]. Se1 has 1 Si at 2.27 Å and 6 K at 3.23 to 3.69 Å. Se2 has 1 Si at 2.31 Å, 1 Se at 2.58 Å (Si–Se–Se 105°), 4 K at 3.25 to 3.99 Å and 1 Eu at 3.32 Å. Se3 has 1 Si at 2.27 Å, 2 Eu at 3.10 and 3.24 Å and 3 K (1 at 3.21, 1 at 3.24 and 1 at 3.88 Å). Se4 has 1 Si at 2.30 Å, 1 Se at 2.82 Å (Si–Se–Se 95°), 3 Eu (1 at 3.17, 1 at 3.24 and 1 at 3.28 Å) and 1 K at 3.35 Å. Se5 has 2 Se at 2.58 and 2.82 Å, 3 Eu (1 at 3.00, 1 at 3.04 and 1 at 3.07 Å) and 1 K at 3.13 Å. The shortest Eu–Si distance is 3.96 Å.", "DFT ends in this structure both from the starting structure and from a learned potential's guess.", "Formation energy: −1.135 eV per atom, from bcc K (space group Im-3m), bcc Eu (space group Im-3m, antiferromagnetic in revPBE+D3), Si (space group Fd-3m) and trigonal Se (space group P3_121).", "Magnetism: undecided, since the lowest states are too close to rank with confidence. One has a net moment of 3.5 μB per formula unit, and the results here are for another, which is antiferromagnetic, with no net moment. Spins are parallel out to 4.38 Å, and opposed in all of the Eu–Eu pairs at 4.78 Å and in all at 5.50 Å. The spins form alternating (010) layers, 4.8 Å apart. The moments within atomic spheres, whose radii are about 0.4 of each atom's shortest bond and so grow with it, are Eu ±6.76 μB.", "This is the lowest state found from 13 collinear starts. On the structure relaxed from parallel spins, rougher runs with fewer k-points give the states these energies in meV per Eu, by the share of Eu–Eu pairs that are opposed: this order (none at 4.38 Å, all at 4.78 Å, all at 5.53 Å and none at 11.58 Å), −1.1; none at 4.38 Å, all at 4.78 Å, all at 5.53 Å and all at 11.58 Å, −1.1; half at 4.38 Å, all at 4.78 Å, half at 5.53 Å and all at 11.58 Å, −0.9; half at 4.38 Å, all at 4.78 Å, half at 5.53 Å and none at 11.58 Å, −0.9; all at 4.38 Å, all at 4.78 Å, none at 5.53 Å and none at 11.58 Å, −0.8; parallel, 0. With the full k-points, and relaxed only where that promised a gain, this state lies 1.1 meV per Eu below parallel spins. Relaxing this order promised next to no gain, so its structure is the one to which the parallel start relaxed. In the rougher runs, an opposed order at −0.8 meV per Eu has a gap in revPBE+D3 that is 0.06 eV wider than parallel spins'. The list leaves out further states, from −0.8 up.", "Band gap (revPBE+D3): 0.34 eV, indirect, from the zone-boundary point k = (0.5, 0.5, 0) to a point near k = (0.29, 0, 0.25). The least direct gap is 0.35 eV, at a point near k = (0.29, 0, 0.25). Here k is in the reciprocal axes of the conventional cell."]}, "run_times": {"this_calculation": ["The learned potential PET-OMat, first guess at the structure, which DFT may not use (36 atoms): 8 s on 4 vCPUs (Intel Xeon).", "revPBE+D3 single point, 23 runs (spin-polarised): from 12 s (36 atoms, 12 k-points, light settings) to 3.6 min (36 atoms, 54 k-points) on 16 vCPUs, summing to 17 min.", "revPBE+D3 relaxation, 2 runs (36 atoms, spin-polarised, 8 steps): 51 s (12 k-points) and 79 s (24 k-points) on 16 vCPUs (AMD EPYC).", "revPBE+D3 single point with band energies, 3 runs (36 atoms, 54 k-points, spin-polarised): from 2.5 min (bands at 20 k-points) to 3.4 min (bands at 71 k-points) on 16 vCPUs, summing to 8.4 min.", "s-dftd3, D3 dispersion energies at several volumes (36 atoms): 1 s on 4 vCPUs (AMD EPYC).", "Together these used 7.3 vCPU-hours."]}}